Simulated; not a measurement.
{"formula": "Ca2FeAl2Si3O12(OH)", "space_group": "P2_1/m", "property": "infrared spectrum", "method": {"name": "r²SCAN+U (U = 2.5 eV on Fe), from the harmonic vibrations at Γ and the Born charges, with those charges from Berry phases, and with the electronic permittivity in HSE06", "program": "dft", "known_error": "In our tests of r²SCAN on 200 measured infrared and Raman lines of 41 crystals, half of the frequencies were within 1.6% and nine in ten within 7%, soft ones worst, but no intensity was compared with a measurement; none of those tests was on a magnet."}, "notes": ["In our tests HSE06's electronic permittivity was 5% below the measured one in MnO, and 7 to 25% below PBEsol+U's in four oxides.", "By symmetry, the optical modes are 37Ag + 23Bg, seen in Raman spectra alone; and 28Au + 41Bu, seen in infrared spectra alone.", "Only a few kinds of bond are examined in naming a mode's motion, so it may also stretch others.", "The magnetic order has less symmetry than the atoms, and the modes are averaged over its domains, so any splitting that it causes is left out.", "The lines are at their harmonic, transverse frequencies. Stability away from Γ wasn't calculated. Intensities are areas, averaged over directions and for a mole of the formula as it's written. A relative one has the largest as 100, and is null where symmetry forbids the line. Brackets give the direction of the field that is absorbed. Only the main shares of the kinetic energy are given.", "Harmonic stretches of bonds to H lie several per cent above the real ones.", "The remaining notes are on the crystal's structure and ground state.", "In our tests on oxides, the gap in r²SCAN with a U missed measured ones by 0.5 eV on average, and was about as often too wide as too narrow.", "r²SCAN+U can choose the wrong magnetic order, or give one to a crystal that really has none."], "structure": {"cell": {"a": 8.909, "b": 5.651, "c": 10.154, "beta": 115.4}, "sites": [["Ca", "2e", 0.2467, 0.25, 0.3506], ["Ca", "2e", 0.3945, 0.25, 0.0743], ["Fe", "2e", 0.2951, 0.25, 0.7247], ["Al", "2a", 0, 0, 0], ["Al", "2c", 0, 0, 0.5], ["H", "2e", 0.0562, 0.25, 0.8269], ["Si", "2e", 0.6605, 0.25, 0.4521], ["Si", "2e", 0.6862, 0.25, 0.7742], ["Si", "2e", 0.8158, 0.25, 0.1806], ["O", "2e", 0.0515, 0.25, 0.6285], ["O", "2e", 0.0858, 0.25, 0.9311], ["O", "2e", 0.486, 0.25, 0.3164], ["O", "2e", 0.5309, 0.25, 0.8137], ["O", "2e", 0.6211, 0.25, 0.5964], ["O", "2e", 0.9302, 0.25, 0.09], ["O", "2e", 0.9574, 0.25, 0.3537], ["O", "4f", 0.2019, 0.5143, 0.1636], ["O", "4f", 0.2329, 0.507, 0.5392], ["O", "4f", 0.3051, 0.5191, 0.8573]], "relaxed_in": "r²SCAN+U (U = 2.5 eV on Fe)", "starting_structure": "a calculated one from the Materials Project"}, "values": {"infrared_active_lines": 69, "strongest_line_cm-1": 929, "its_intensity_km_per_mol": 1783, "total_intensity_km_per_mol": 17680, "highest_polar_longitudinal_frequency_cm-1": 3547, "lines": [{"frequency_cm-1": 56, "symmetry": "Au (∥ b)", "relative_intensity": 7, "raman_active": false, "kinetic_energy": "Ca 75%, O 23%"}, {"frequency_cm-1": 80, "symmetry": "Bg", "relative_intensity": null, "raman_active": true, "kinetic_energy": "Ca 75%, O 21%"}, {"frequency_cm-1": 80, "symmetry": "Ag", "relative_intensity": null, "raman_active": true, "kinetic_energy": "O 58%, Ca 31%"}, {"frequency_cm-1": 94, "symmetry": "Au (∥ b)", "relative_intensity": 15, "raman_active": false, "kinetic_energy": "O 65%, Ca 21%"}, {"frequency_cm-1": 118, "symmetry": "Bu (⊥ b)", "relative_intensity": 8, "raman_active": false, "kinetic_energy": "Ca 84%"}, {"frequency_cm-1": 121, "symmetry": "Bu (⊥ b)", "relative_intensity": 7, "raman_active": false, "kinetic_energy": "Ca 69%, O 16%"}, {"frequency_cm-1": 123, "symmetry": "Ag", "relative_intensity": null, "raman_active": true, "kinetic_energy": "Ca 74%"}, {"frequency_cm-1": 127, "symmetry": "Bg", "relative_intensity": null, "raman_active": true, "kinetic_energy": "Fe 47%, O 32%"}, {"frequency_cm-1": 135, "symmetry": "Bg", "relative_intensity": null, "raman_active": true, "kinetic_energy": "Ca 51%, O 31%"}, {"frequency_cm-1": 136, "symmetry": "Au (∥ b)", "relative_intensity": 0, "raman_active": false, "kinetic_energy": "Fe 41%, O 26%, Ca 20%"}, {"frequency_cm-1": 144, "symmetry": "Ag", "relative_intensity": null, "raman_active": true, "kinetic_energy": "Ca 56%, O 27%"}, {"frequency_cm-1": 147, "symmetry": "Bu (⊥ b)", "relative_intensity": 4, "raman_active": false, "kinetic_energy": "O 71%", "motion": "bends Si₂O₇ groups"}, {"frequency_cm-1": 158, "symmetry": "Bg", "relative_intensity": null, "raman_active": true, "kinetic_energy": "O 76%, Si 15%"}, {"frequency_cm-1": 164, "symmetry": "Ag", "relative_intensity": null, "raman_active": true, "kinetic_energy": "Ca 49%, Fe 29%, O 19%"}, {"frequency_cm-1": 168, "symmetry": "Bu (⊥ b)", "relative_intensity": 3, "raman_active": false, "kinetic_energy": "Fe 38%, O 26%, Al 16%"}, {"frequency_cm-1": 168, "symmetry": "Au (∥ b)", "relative_intensity": 1, "raman_active": false, "kinetic_energy": "O 54%, Al 32%"}, {"frequency_cm-1": 172, "symmetry": "Ag", "relative_intensity": null, "raman_active": true, "kinetic_energy": "O 57%, Si 17%"}, {"frequency_cm-1": 177, "symmetry": "Au (∥ b)", "relative_intensity": 1, "raman_active": false, "kinetic_energy": "O 61%, Ca 24%"}, {"frequency_cm-1": 185, "symmetry": "Bg", "relative_intensity": null, "raman_active": true, "kinetic_energy": "O 74%"}, {"frequency_cm-1": 201, "symmetry": "Bu (⊥ b)", "relative_intensity": 9, "raman_active": false, "kinetic_energy": "O 37%, Ca 29%, Si 17%"}, {"frequency_cm-1": 203, "symmetry": "Ag", "relative_intensity": null, "raman_active": true, "kinetic_energy": "O 49%, Fe 19%, Si 18%"}, {"frequency_cm-1": 221, "symmetry": "Au (∥ b)", "relative_intensity": 2, "raman_active": false, "kinetic_energy": "O 83%"}, {"frequency_cm-1": 221, "symmetry": "Bu (⊥ b)", "relative_intensity": 7, "raman_active": false, "kinetic_energy": "O 53%, Fe 21%"}, {"frequency_cm-1": 226, "symmetry": "Bg", "relative_intensity": null, "raman_active": true, "kinetic_energy": "O 84%"}, {"frequency_cm-1": 228, "symmetry": "Ag", "relative_intensity": null, "raman_active": true, "kinetic_energy": "O 52%, Ca 24%, Si 18%"}, {"frequency_cm-1": 232, "symmetry": "Au (∥ b)", "relative_intensity": 2, "raman_active": false, "kinetic_energy": "Al 33%, O 33%, Ca 18%"}, {"frequency_cm-1": 241, "symmetry": "Bu (⊥ b)", "relative_intensity": 0, "raman_active": false, "kinetic_energy": "O 39%, Fe 21%, Ca 18%"}, {"frequency_cm-1": 241, "symmetry": "Ag", "relative_intensity": null, "raman_active": true, "kinetic_energy": "O 42%, Ca 26%, Fe 23%"}, {"frequency_cm-1": 249, "symmetry": "Au (∥ b)", "relative_intensity": 13, "raman_active": false, "kinetic_energy": "O 76%"}, {"frequency_cm-1": 255, "symmetry": "Bg", "relative_intensity": null, "raman_active": true, "kinetic_energy": "O 66%, Fe 18%"}, {"frequency_cm-1": 262, "symmetry": "Bu (⊥ b)", "relative_intensity": 4, "raman_active": false, "kinetic_energy": "Ca 55%, Fe 19%"}, {"frequency_cm-1": 270, "symmetry": "Bu (⊥ b)", "relative_intensity": 23, "raman_active": false, "kinetic_energy": "Ca 34%, O 34%"}, {"frequency_cm-1": 275, "symmetry": "Ag", "relative_intensity": null, "raman_active": true, "kinetic_energy": "Ca 45%, O 38%"}, {"frequency_cm-1": 278, "symmetry": "Au (∥ b)", "relative_intensity": 0, "raman_active": false, "kinetic_energy": "Al 61%, O 29%"}, {"frequency_cm-1": 280, "symmetry": "Bg", "relative_intensity": null, "raman_active": true, "kinetic_energy": "O 86%", "motion": "bends Si₂O₇ groups"}, {"frequency_cm-1": 293, "symmetry": "Ag", "relative_intensity": null, "raman_active": true, "kinetic_energy": "O 62%, Si 20%"}, {"frequency_cm-1": 295, "symmetry": "Au (∥ b)", "relative_intensity": 5, "raman_active": false, "kinetic_energy": "Al 53%, O 43%"}, {"frequency_cm-1": 298, "symmetry": "Bu (⊥ b)", "relative_intensity": 7, "raman_active": false, "kinetic_energy": "O 60%, Si 17%, Ca 16%"}, {"frequency_cm-1": 299, "symmetry": "Ag", "relative_intensity": null, "raman_active": true, "kinetic_energy": "O 54%, Fe 25%, Si 16%"}, {"frequency_cm-1": 302, "symmetry": "Ag", "relative_intensity": null, "raman_active": true, "kinetic_energy": "O 49%, Ca 35%, Si 15%"}, {"frequency_cm-1": 311, "symmetry": "Bg", "relative_intensity": null, "raman_active": true, "kinetic_energy": "O 78%, Si 17%"}, {"frequency_cm-1": 312, "symmetry": "Au (∥ b)", "relative_intensity": 0, "raman_active": false, "kinetic_energy": "O 72%, Al 15%"}, {"frequency_cm-1": 317, "symmetry": "Bu (⊥ b)", "relative_intensity": 1, "raman_active": false, "kinetic_energy": "O 65%, Al 18%"}, {"frequency_cm-1": 323, "symmetry": "Ag", "relative_intensity": null, "raman_active": true, "kinetic_energy": "O 84%"}, {"frequency_cm-1": 325, "symmetry": "Bu (⊥ b)", "relative_intensity": 2, "raman_active": false, "kinetic_energy": "O 74%"}, {"frequency_cm-1": 326, "symmetry": "Bg", "relative_intensity": null, "raman_active": true, "kinetic_energy": "O 89%"}, {"frequency_cm-1": 330, "symmetry": "Au (∥ b)", "relative_intensity": 6, "raman_active": false, "kinetic_energy": "O 62%, Al 29%"}, {"frequency_cm-1": 340, "symmetry": "Au (∥ b)", "relative_intensity": 10, "raman_active": false, "kinetic_energy": "Al 62%, O 31%"}, {"frequency_cm-1": 344, "symmetry": "Au (∥ b)", "relative_intensity": 8, "raman_active": false, "kinetic_energy": "O 57%, Al 29%"}, {"frequency_cm-1": 348, "symmetry": "Ag", "relative_intensity": null, "raman_active": true, "kinetic_energy": "O 73%, Si 17%", "motion": "bends Si₂O₇ groups"}, {"frequency_cm-1": 351, "symmetry": "Bu (⊥ b)", "relative_intensity": 6, "raman_active": false, "kinetic_energy": "O 80%"}, {"frequency_cm-1": 357, "symmetry": "Au (∥ b)", "relative_intensity": 2, "raman_active": false, "kinetic_energy": "Al 55%, O 40%"}, {"frequency_cm-1": 371, "symmetry": "Bg", "relative_intensity": null, "raman_active": true, "kinetic_energy": "O 84%", "motion": "turns SiO₄ groups"}, {"frequency_cm-1": 373, "symmetry": "Bu (⊥ b)", "relative_intensity": 33, "raman_active": false, "kinetic_energy": "O 72%"}, {"frequency_cm-1": 387, "symmetry": "Ag", "relative_intensity": null, "raman_active": true, "kinetic_energy": "O 81%"}, {"frequency_cm-1": 387, "symmetry": "Bu (⊥ b)", "relative_intensity": 18, "raman_active": false, "kinetic_energy": "O 67%, Al 18%"}, {"frequency_cm-1": 389, "symmetry": "Au (∥ b)", "relative_intensity": 27, "raman_active": false, "kinetic_energy": "O 67%, Al 17%"}, {"frequency_cm-1": 393, "symmetry": "Bg", "relative_intensity": null, "raman_active": true, "kinetic_energy": "O 91%", "motion": "bends Si₂O₇ groups"}, {"frequency_cm-1": 396, "symmetry": "Bu (⊥ b)", "relative_intensity": 5, "raman_active": false, "kinetic_energy": "O 59%, Al 33%"}, {"frequency_cm-1": 400, "symmetry": "Au (∥ b)", "relative_intensity": 0, "raman_active": false, "kinetic_energy": "O 75%"}, {"frequency_cm-1": 405, "symmetry": "Bu (⊥ b)", "relative_intensity": 7, "raman_active": false, "kinetic_energy": "O 88%"}, {"frequency_cm-1": 408, "symmetry": "Au (∥ b)", "relative_intensity": 5, "raman_active": false, "kinetic_energy": "O 73%", "motion": "bends Si₂O₇ groups"}, {"frequency_cm-1": 409, "symmetry": "Bg", "relative_intensity": null, "raman_active": true, "kinetic_energy": "O 87%", "motion": "bends Si₂O₇ groups"}, {"frequency_cm-1": 412, "symmetry": "Bg", "relative_intensity": null, "raman_active": true, "kinetic_energy": "O 99%", "motion": "bends SiO₄ groups"}, {"frequency_cm-1": 426, "symmetry": "Ag", "relative_intensity": null, "raman_active": true, "kinetic_energy": "O 88%"}, {"frequency_cm-1": 434, "symmetry": "Ag", "relative_intensity": null, "raman_active": true, "kinetic_energy": "O 77%"}, {"frequency_cm-1": 444, "symmetry": "Bu (⊥ b)", "relative_intensity": 42, "raman_active": false, "kinetic_energy": "O 60%, Si 25%"}, {"frequency_cm-1": 450, "symmetry": "Ag", "relative_intensity": null, "raman_active": true, "kinetic_energy": "O 76%, Si 22%", "motion": "bends Si₂O₇ groups"}, {"frequency_cm-1": 455, "symmetry": "Ag", "relative_intensity": null, "raman_active": true, "kinetic_energy": "O 78%"}, {"frequency_cm-1": 456, "symmetry": "Bu (⊥ b)", "relative_intensity": 13, "raman_active": false, "kinetic_energy": "O 60%, Al 33%"}, {"frequency_cm-1": 470, "symmetry": "Bu (⊥ b)", "relative_intensity": 5, "raman_active": false, "kinetic_energy": "O 47%, Al 34%"}, {"frequency_cm-1": 470, "symmetry": "Bg", "relative_intensity": null, "raman_active": true, "kinetic_energy": "O 82%"}, {"frequency_cm-1": 495, "symmetry": "Au (∥ b)", "relative_intensity": 0, "raman_active": false, "kinetic_energy": "O 77%, Al 21%", "motion": "stretches Al–O"}, {"frequency_cm-1": 498, "symmetry": "Ag", "relative_intensity": null, "raman_active": true, "kinetic_energy": "O 77%, Si 18%"}, {"frequency_cm-1": 503, "symmetry": "Bg", "relative_intensity": null, "raman_active": true, "kinetic_energy": "O 78%, Si 21%", "motion": "bends Si₂O₇ groups"}, {"frequency_cm-1": 503, "symmetry": "Bu (⊥ b)", "relative_intensity": 50, "raman_active": false, "kinetic_energy": "O 67%, Si 21%"}, {"frequency_cm-1": 509, "symmetry": "Bu (⊥ b)", "relative_intensity": 23, "raman_active": false, "kinetic_energy": "O 53%, Al 18%, Si 18%"}, {"frequency_cm-1": 511, "symmetry": "Ag", "relative_intensity": null, "raman_active": true, "kinetic_energy": "O 87%"}, {"frequency_cm-1": 521, "symmetry": "Ag", "relative_intensity": null, "raman_active": true, "kinetic_energy": "O 77%, Si 19%"}, {"frequency_cm-1": 528, "symmetry": "Bu (⊥ b)", "relative_intensity": 1, "raman_active": false, "kinetic_energy": "O 44%, Al 39%"}, {"frequency_cm-1": 541, "symmetry": "Bu (⊥ b)", "relative_intensity": 0, "raman_active": false, "kinetic_energy": "O 69%, Si 19%", "motion": "bends Si₂O₇ groups"}, {"frequency_cm-1": 548, "symmetry": "Au (∥ b)", "relative_intensity": 5, "raman_active": false, "kinetic_energy": "O 61%, Al 20%, Si 19%", "motion": "bends Si₂O₇ groups"}, {"frequency_cm-1": 556, "symmetry": "Bg", "relative_intensity": null, "raman_active": true, "kinetic_energy": "O 79%, Si 17%"}, {"frequency_cm-1": 557, "symmetry": "Au (∥ b)", "relative_intensity": 33, "raman_active": false, "kinetic_energy": "O 60%, Al 25%", "motion": "stretches Al–O"}, {"frequency_cm-1": 561, "symmetry": "Ag", "relative_intensity": null, "raman_active": true, "kinetic_energy": "O 79%, Si 19%"}, {"frequency_cm-1": 583, "symmetry": "Ag", "relative_intensity": null, "raman_active": true, "kinetic_energy": "O 83%", "motion": "bends Si₂O₇ groups"}, {"frequency_cm-1": 583, "symmetry": "Au (∥ b)", "relative_intensity": 0, "raman_active": false, "kinetic_energy": "O 80%", "motion": "stretches Al–O"}, {"frequency_cm-1": 587, "symmetry": "Bu (⊥ b)", "relative_intensity": 12, "raman_active": false, "kinetic_energy": "O 42%, Al 40%", "motion": "stretches Al–O"}, {"frequency_cm-1": 590, "symmetry": "Bu (⊥ b)", "relative_intensity": 5, "raman_active": false, "kinetic_energy": "O 70%, Si 16%"}, {"frequency_cm-1": 594, "symmetry": "Ag", "relative_intensity": null, "raman_active": true, "kinetic_energy": "O 75%, Si 23%"}, {"frequency_cm-1": 600, "symmetry": "Bg", "relative_intensity": null, "raman_active": true, "kinetic_energy": "O 88%", "motion": "stretches Al–O"}, {"frequency_cm-1": 610, "symmetry": "Bg", "relative_intensity": null, "raman_active": true, "kinetic_energy": "O 88%", "motion": "stretches Al–O"}, {"frequency_cm-1": 610, "symmetry": "Ag", "relative_intensity": null, "raman_active": true, "kinetic_energy": "O 84%", "motion": "stretches Fe–O"}, {"frequency_cm-1": 623, "symmetry": "Bu (⊥ b)", "relative_intensity": 2, "raman_active": false, "kinetic_energy": "O 58%, Al 29%"}, {"frequency_cm-1": 634, "symmetry": "Bu (⊥ b)", "relative_intensity": 47, "raman_active": false, "kinetic_energy": "O 64%, Al 32%", "motion": "stretches Al–O"}, {"frequency_cm-1": 641, "symmetry": "Au (∥ b)", "relative_intensity": 4, "raman_active": false, "kinetic_energy": "O 53%, Al 30%, Si 17%", "motion": "bends Si₂O₇ groups"}, {"frequency_cm-1": 648, "symmetry": "Au (∥ b)", "relative_intensity": 17, "raman_active": false, "kinetic_energy": "O 70%, Al 29%", "motion": "stretches Al–O"}, {"frequency_cm-1": 662, "symmetry": "Bu (⊥ b)", "relative_intensity": 10, "raman_active": false, "kinetic_energy": "Al 56%, O 37%", "motion": "stretches Al–O"}, {"frequency_cm-1": 678, "symmetry": "Bu (⊥ b)", "relative_intensity": 0, "raman_active": false, "kinetic_energy": "Si 47%, O 31%, Al 20%", "motion": "stretches Si–O symmetrically"}, {"frequency_cm-1": 686, "symmetry": "Ag", "relative_intensity": null, "raman_active": true, "kinetic_energy": "O 54%, Si 45%", "motion": "stretches Si–O symmetrically"}, {"frequency_cm-1": 716, "symmetry": "Bu (⊥ b)", "relative_intensity": 6, "raman_active": false, "kinetic_energy": "O 46%, Al 44%", "motion": "stretches Al–O"}, {"frequency_cm-1": 833, "symmetry": "Bu (⊥ b)", "relative_intensity": 17, "raman_active": false, "kinetic_energy": "O 73%, Si 25%", "motion": "stretches Si–O"}, {"frequency_cm-1": 835, "symmetry": "Ag", "relative_intensity": null, "raman_active": true, "kinetic_energy": "O 74%, Si 23%", "motion": "stretches Si–O"}, {"frequency_cm-1": 863, "symmetry": "Au (∥ b)", "relative_intensity": 42, "raman_active": false, "kinetic_energy": "O 60%, Si 40%", "motion": "stretches Si–O antisymmetrically"}, {"frequency_cm-1": 870, "symmetry": "Bg", "relative_intensity": null, "raman_active": true, "kinetic_energy": "O 62%, Si 38%", "motion": "stretches Si–O antisymmetrically"}, {"frequency_cm-1": 871, "symmetry": "Ag", "relative_intensity": null, "raman_active": true, "kinetic_energy": "O 96%", "motion": "stretches Si–O symmetrically"}, {"frequency_cm-1": 872, "symmetry": "Bu (⊥ b)", "relative_intensity": 21, "raman_active": false, "kinetic_energy": "O 82%", "motion": "stretches Si–O"}, {"frequency_cm-1": 886, "symmetry": "Au (∥ b)", "relative_intensity": 67, "raman_active": false, "kinetic_energy": "O 56%, Si 42%", "motion": "stretches Si–O antisymmetrically"}, {"frequency_cm-1": 887, "symmetry": "Bu (⊥ b)", "relative_intensity": 10, "raman_active": false, "kinetic_energy": "O 43%, H 41%"}, {"frequency_cm-1": 891, "symmetry": "Bg", "relative_intensity": null, "raman_active": true, "kinetic_energy": "O 56%, Si 42%", "motion": "stretches Si–O antisymmetrically"}, {"frequency_cm-1": 901, "symmetry": "Ag", "relative_intensity": null, "raman_active": true, "kinetic_energy": "H 84%", "motion": "turns OH groups"}, {"frequency_cm-1": 908, "symmetry": "Bu (⊥ b)", "relative_intensity": 3, "raman_active": false, "kinetic_energy": "O 63%, H 19%", "motion": "stretches Si–O"}, {"frequency_cm-1": 915, "symmetry": "Ag", "relative_intensity": null, "raman_active": true, "kinetic_energy": "O 74%, Si 25%", "motion": "stretches Si–O"}, {"frequency_cm-1": 920, "symmetry": "Ag", "relative_intensity": null, "raman_active": true, "kinetic_energy": "O 60%, Si 37%", "motion": "stretches Si–O antisymmetrically"}, {"frequency_cm-1": 929, "symmetry": "Bu (⊥ b)", "relative_intensity": 100, "raman_active": false, "kinetic_energy": "O 55%, Si 25%, H 19%", "motion": "stretches Si–O"}, {"frequency_cm-1": 949, "symmetry": "Au (∥ b)", "relative_intensity": 32, "raman_active": false, "kinetic_energy": "O 59%, Si 36%", "motion": "stretches Si–O antisymmetrically"}, {"frequency_cm-1": 953, "symmetry": "Bu (⊥ b)", "relative_intensity": 37, "raman_active": false, "kinetic_energy": "O 72%, Si 22%", "motion": "stretches Si–O"}, {"frequency_cm-1": 962, "symmetry": "Bg", "relative_intensity": null, "raman_active": true, "kinetic_energy": "O 62%, Si 37%", "motion": "stretches Si–O antisymmetrically"}, {"frequency_cm-1": 980, "symmetry": "Ag", "relative_intensity": null, "raman_active": true, "kinetic_energy": "O 79%, Si 21%", "motion": "stretches Si–O"}, {"frequency_cm-1": 1036, "symmetry": "Bu (⊥ b)", "relative_intensity": 4, "raman_active": false, "kinetic_energy": "O 65%, Si 31%", "motion": "stretches Si–O antisymmetrically"}, {"frequency_cm-1": 1036, "symmetry": "Bg", "relative_intensity": null, "raman_active": true, "kinetic_energy": "H 91%", "motion": "turns OH groups"}, {"frequency_cm-1": 1040, "symmetry": "Ag", "relative_intensity": null, "raman_active": true, "kinetic_energy": "O 74%, Si 25%", "motion": "stretches Si–O antisymmetrically"}, {"frequency_cm-1": 1049, "symmetry": "Au (∥ b)", "relative_intensity": 14, "raman_active": false, "kinetic_energy": "H 85%", "motion": "turns OH groups"}, {"frequency_cm-1": 1062, "symmetry": "Ag", "relative_intensity": null, "raman_active": true, "kinetic_energy": "O 61%, Si 37%", "motion": "stretches Si–O antisymmetrically"}, {"frequency_cm-1": 1066, "symmetry": "Bu (⊥ b)", "relative_intensity": 35, "raman_active": false, "kinetic_energy": "O 80%, Si 18%", "motion": "stretches Si–O antisymmetrically"}, {"frequency_cm-1": 1083, "symmetry": "Ag", "relative_intensity": null, "raman_active": true, "kinetic_energy": "O 70%, Si 29%", "motion": "stretches Si–O antisymmetrically"}, {"frequency_cm-1": 1094, "symmetry": "Bu (⊥ b)", "relative_intensity": 35, "raman_active": false, "kinetic_energy": "O 63%, Si 35%", "motion": "stretches Si–O antisymmetrically"}, {"frequency_cm-1": 3538, "symmetry": "Bu (⊥ b)", "relative_intensity": 48, "raman_active": false, "kinetic_energy": "H 94%", "motion": "stretches O–H"}, {"frequency_cm-1": 3544, "symmetry": "Ag", "relative_intensity": null, "raman_active": true, "kinetic_energy": "H 94%", "motion": "stretches O–H"}]}, "ground_state": {"method": "r²SCAN+U", "program": "dft", "energy_above_hull_meV_per_atom": 0, "magnetic_order": "antiferromagnetic"}, "notes_on_the_results": {"notes": ["The Born charges, as means over directions and each element's atoms, are 2.50 for Ca, 3.39 for Fe, 3.03 for Al, 0.56 for H, 3.33 for Si and −1.92 for O. A line's dipole needn't follow from the mean Born charges, since their principal values run from 2.31 to 3.44 for Al, from 0.37 to 0.94 for H and from −3.28 to −1.31 for O."]}, "run_times": {"this_property": ["r²SCAN+U finite-difference Γ-point phonons with their ground state (88 atoms, 20 k-points, spin-polarised): 2.4 h on 16 vCPUs (Intel Xeon).", "r²SCAN+U single point with Berry-phase polarisation, 133 runs (88 atoms, 36 k-points, spin-polarised): 44 s to 7.2 min each on 16 vCPUs, summing to 5.2 h.", "HSE06 single point (88 atoms, 6 k-points, spin-polarised): 4.1 min on 16 vCPUs (Intel Xeon).", "HSE06 DFPT permittivity and Born charges with their ground state (88 atoms, 6 k-points, further k-points of its own for the field's response, spin-polarised): 45 min on 32 vCPUs (Intel Xeon).", "Together these used 146 vCPU-hours."]}}